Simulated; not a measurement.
{"formula": "Rb2NaMnF6", "space_group": "I4/mmm", "property": "quasiparticle band gap", "method": {"name": "G₀W₀ from r²SCAN, without phonons or spin–orbit coupling", "program": "VASP 6.6.1", "known_error": "In our tests on 16 magnetic insulators of 3d metals, G₀W₀ from r²SCAN missed the measured gap, mostly an optical one, by 0.35 eV on average and by 1.1 at worst, and was usually too narrow. Our tests of G₀W₀ on magnets broadened the response by 0.4 eV, and not by 0.1 as here, and didn't use VASP's spectral method."}, "notes": ["The d orbitals of Mn are filled as in the ground state, but neither r²SCAN nor G₀W₀ has a U.", "The least direct gap is taken within one spin.", "Excitations within a partly filled d shell can absorb light far below this gap.", "VASP gives the quasiparticle levels, in the ground state's magnetic order, and our own scripts extrapolate them in k-points and basis and interpolate them between k-points.", "Coordinates of k are in the reciprocal axes of the conventional cell.", "The remaining notes are on the crystal's structure and ground state.", "r²SCAN+U can choose the wrong magnetic order, or give one to a crystal that really has none."], "caution": "Some of these results are doubtful; see the notes after them.", "values": {"band_gap_eV": 4.74, "gap_type": "indirect, but nearly direct", "valence_top_at": "Γ", "conduction_bottom_at": "zone-boundary point k = (0.5, 0.5, 0)", "least_direct_gap_eV": 4.77, "least_direct_gap_at": "zone-boundary point k = (0.5, 0.5, 0)", "numerical_error_eV": 0.08, "band_gap_with_spin_orbit_eV": null, "band_gap_in_r²SCAN_eV": 1.07, "distance_between_the_two_spins'_valence_tops_eV": 3.19, "distance_between_the_two_spins'_conduction_bottoms_eV": 1.69, "quasiparticle_weight_at_valence_top": 0.74, "quasiparticle_weight_at_conduction_bottom": 0.73}, "structure": {"cell": {"a": 5.879, "c": 8.704}, "sites": [["Rb", "4d", 0, 0.5, 0.25], ["Na", "2a", 0, 0, 0], ["Mn", "2b", 0, 0, 0.5], ["F", "4e", 0, 0, 0.2587], ["F", "8h", 0.2747, 0.2747, 0]], "relaxed_in": "r²SCAN+U (U = 1.7 eV on Mn)", "starting_structure": "a measured one from the Crystallography Open Database"}, "ground_state": {"method": "r²SCAN+U", "program": "our DFT code", "energy_above_hull_meV_per_atom": 0, "band_gap_eV": 1.67, "magnetic_order": "ferromagnetic", "kind_of_order_is_decided_in_this_method": false}, "notes_on_the_results": {"notes": ["Both edges belong to the majority spin.", "Other k-points, in another valley or along a flat band, lie so near an edge in energy that whether the gap is direct is too close to tell.", "The valence top of the majority spin lies 3.19 eV above the other spin's, and the conduction bottom of the majority spin lies 1.69 eV below the other spin's. The two bottoms lie 2.11 eV apart in r²SCAN+U and 1.65 eV apart in r²SCAN.", "By their charge within the atoms' spheres, the states at the top are 62% Mn d and 32% F p, and those at the bottom 69% Mn d and 22% F p. Those at the other spin's bottom are 84% Mn d. In these runs r²SCAN's own gap is 1.07 eV. The electrons' permittivity ε∞, in the RPA on r²SCAN's orbitals, is 2.1 on the finest mesh. The quasiparticles' weights Z are 0.74 at the top and 0.73 at the bottom.", "Convergence: meshes of 4, 16 and 27 k-points, with the screening and the empty bands cut off at 100 eV, put the two edge states 4.90 eV apart. Extrapolating the mesh changes that by +0.02 eV, and extrapolating the basis by −0.18 eV. These steps are numerical, and only their sum is G₀W₀'s gap. The basis's effect was found on a coarse mesh, with cutoffs of up to 370 eV, and carried to these states by a fit on their orbitals. The gap's numerical error is about ±0.08 eV, mostly from the basis. The error of the conduction bottoms' distance is about ±0.09 eV.", "What spin–orbit coupling adds isn't given, since the runs for it didn't converge.", "The main G₀W₀ runs broaden the response by 0.1 eV, on 512 frequencies, and find the self-energy by VASP's spectral method, with their GW step on an unpatched build. Those for the basis's effect, of which only the differences are used, broaden it by 0.4 eV, on 128, with the same method and build. The numerical error has no term for either broadening, which can leave the gap too wide where the starting gap is narrow.", "The remaining notes are on the crystal's structure and ground state.", "The magnetic order is undecided, since the lowest states are too close to rank with confidence.", "The gap depends on the order: in r²SCAN+U and on the same k-points, another state, with opposed spins and no net moment, has a gap that is 0.16 eV wider."]}, "run_times": {"this_property": ["Our DFT code, r²SCAN+U single point with band energies (10 atoms, 432 k-points, bands at 7 k-points, spin-polarised): 10 s on 4 vCPUs (Intel Xeon 6975P-C)."]}}